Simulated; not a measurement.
{"formula": "HfW2O8", "space_group": "P-3m1", "property": "Bader charges", "method": {"name": "r²SCAN+rVV10, with Bader's analysis of the density", "program": "our DFT code", "known_error": "In our tests on over 100 crystals, our DFT code's and VASP's mean charges of an element differed by 0.01 e in the median, and by about 0.3 e at most, in perchlorates, where our DFT code's match a calculation with all the electrons."}, "notes": ["Sites are numbered by element in the order of the structure's list, and are given only where an element's atoms differ by 0.05 e or more.", "A Bader charge is not an oxidation state: in a salt it's usually smaller, and in an alloy it also counts how the atoms share the space.", "Our own script averages the atoms' charges, and gives any maximum of the density on a bond between two like atoms of a non-metal or metalloid to those atoms.", "The values leave out spin–orbit coupling.", "The remaining notes are on the crystal's structure and ground state.", "In a wide-gap oxide of Ti, V, Nb, Ta, Mo or W, the gap in r²SCAN+rVV10 is typically 0 to 15% below the measured edge of absorption, by our tests.", "With spin–orbit coupling a gap in r²SCAN+rVV10 is usually too narrow, so it needn't be nearer the real one than the gap without."], "values": {"mean_charges_e": {"Hf": 2.84, "W": 3.0, "O": -1.1}, "charges_of_unlike_sites_e": {"O1": -0.97, "O2": -1.15}, "mean_basin_volumes_Å3": {"Hf": 10.0, "W": 11.4, "O": 17.0}}, "structure": {"cell": {"a": 5.896, "c": 5.618}, "sites": [["Hf", "1a", 0, 0, 0], ["W", "2d", "1/3", "2/3", 0.3063], ["O", "2d", "1/3", "2/3", 0.6127], ["O", "6i", 0.1665, 0.8335, 0.2066]], "relaxed_in": "r²SCAN+rVV10", "starting_structure": "a calculated one from the Open Quantum Materials Database"}, "ground_state": {"method": "r²SCAN+rVV10", "program": "our DFT code", "energy_above_hull_meV_per_atom": 77, "magnetic_order": "none"}, "run_times": {"this_property": ["Our DFT code, r²SCAN+rVV10 single point with Bader charges (11 atoms, 336 k-points): 18 s on 4 vCPUs (AMD EPYC)."]}}